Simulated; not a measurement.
{"formula": "C2H8AgAsF6N2", "space_group": "Pnma", "property": "refractive index and optical absorption", "method": {"name": "r²SCAN+rVV10 by independent particles, moved to HSE06's gap, without excitons, local fields, phonons or spin–orbit coupling", "program": "dft", "known_error": "In our tests on 54 crystals with direct gaps over 1.2 eV, it missed the refractive index measured below the gap by 3% on average, while Abbe numbers were about a quarter too high, and absorption near the edge was often only half the measured."}, "notes": ["Local fields would lower the index and the absorption most for light polarised perpendicular to its chains.", "The onsets rest on HSE06's gap, which is too narrow in such halides, and leave out excitons, which lower a real edge and so take back part of that error. In our tests on five, that gap lay from 1.5 eV under the measured edge of absorption to 0.3 above it.", "The remaining notes are on the crystal's structure and ground state.", "r²SCAN+rVV10 puts Cu's and Ag's filled d levels too high, so such a compound's gap is typically 0.6 to 1.1 eV too narrow, and can close."], "caution": "Some of these results are doubtful; see the notes after them.", "values": {"refractive_index_at_long_wavelengths": 1.54, "electronic_permittivity": 2.36, "refractive_index_at_589_nm": 1.55, "refractive_index_at_589_nm_by_polarisation": {"along a": 1.54, "along b": 1.56, "along c": 1.55}, "birefringence_at_long_wavelengths": 0.012, "birefringence_at_589_nm": 0.012, "abbe_number": 50, "onset_of_direct_absorption_at_1_per_μm_eV": 4.39, "onset_above_band_gap_eV": 0.23, "onset_of_direct_absorption_at_10_per_μm_eV": 4.68, "direct_absorption_at_589_nm_per_μm": 0, "efficiency_of_an_ideal_solar_cell_0.5_μm_thick_by_direct_absorption_percent": 0.0}, "structure": {"cell": {"a": 9.946, "b": 10.527, "c": 7.768}, "sites": [["Ag", "4c", 0.16, 0.25, 0.0952], ["C", "8d", 0.0717, 0.5212, 0.9843], ["As", "4c", 0.0214, 0.25, 0.5477], ["N", "8d", 0.164, 0.0469, 0.1005], ["H", "8d", 0.0796, 0.6242, 0.0034], ["H", "8d", 0.1004, 0.5001, 0.8515], ["H", "8d", 0.1447, 0.019, 0.2234], ["H", "8d", 0.2595, 0.0189, 0.0739], ["F", "4c", 0.1012, 0.25, 0.7465], ["F", "4c", 0.4422, 0.25, 0.1524], ["F", "8d", 0.089, 0.6329, 0.3809], ["F", "8d", 0.1318, 0.1331, 0.4749]], "relaxed_in": "r²SCAN+rVV10", "starting_structure": "a measured one from the Crystallography Open Database"}, "ground_state": {"method": "r²SCAN+rVV10", "program": "dft", "energy_above_hull_meV_per_atom": 149, "magnetic_order": "none"}, "notes_on_the_results": {"notes": ["Every transition is moved up by 1.20 eV, which makes the least direct gap 4.16 eV, as in HSE06. That is also its band gap.", "The transition across r²SCAN+rVV10's least direct gap, at Γ, is weak: its Kane energy 2|p|²/m is 0.04 eV, as a mean over polarisations (0.00 along a, 0.00 along b and 0.12 along c). The first transition at that point whose mean Kane energy is 1 eV or more lies 2.72 eV higher.", "Some polarisation reaches 1 per μm at 4.22 eV, but from 5.20 to 5.99 eV none does, and only at 6.13 eV do they all. By axis, it is first reached at 4.37 eV along a, 6.00 eV along b and 4.22 eV along c. In between, the strongest absorption falls back to 0.00 per μm, at 5.44 eV.", "Up to 11 eV, the mean ε₂, smoothed by 0.1 eV, has peaks of 0.86 at 4.7 eV, 0.57 at 6.8 eV and 2.2 at 9.2 eV.", "A weaker band lies below the main absorption, and the onset at 1 per μm may be either's.", "The remaining notes are on the crystal's structure and ground state.", "Its volume ends 6% smaller than in the measured structure from which it began. The calculation leaves out thermal and zero-point expansion."]}, "run_times": {"this_property": ["HSE06 single point with band energies (80 atoms, 12 k-points, bands at 6 k-points): 50 s on 32 vCPUs (AMD EPYC).", "r²SCAN+rVV10 single point with independent-particle optics (80 atoms, 24 k-points, 12-point k-mesh for the optics, 399 bands, k·p interpolation between the k-points): 75 s on 16 vCPUs (AMD EPYC).", "r²SCAN+rVV10 single point with independent-particle optics (80 atoms, 24 k-points, 1 k-point for the optics, 112 empty bands): 50 s on 16 vCPUs (AMD EPYC).", "Together these used 60 vCPU-minutes."]}}